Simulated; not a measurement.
{"formula": "La2Cu2O2TeS", "space_group": "P4mm", "property": "point defect", "of": {"defect": "Zr on La's site", "site": ["La", "1b", 0.5, 0.5, 0.2725]}, "method": {"name": "r²SCAN supercell at one k-point, searched from several starting structures in PBEsol, relaxed in VASP, given its energies by single points in our DFT code, corrected for its size, and set against HSE06's band edges", "program": "VASP 6.6.1 for the supercells' structures, with our DFT code for their energies, our DFT code for the band edges and the permittivity, and pydefect 0.10.1 for the correction", "known_error": "Twenty donors' levels were 0.15 eV from measured ones on average, but the seven deeper than 0.1 eV were 0.4 off and the worst 1.4; formation energies were 0.5 eV off for Schottky and Frenkel pairs, nearly all in halides, and a like calculation of neutral oxygen vacancies was 0.8 eV off. All those tests but the oxygen vacancies' had VASP's energies for the supercells, and not our DFT code's. The cells weren't relaxed again in our DFT code, which would usually change the energies only slightly. A capture's relaxation and emission peak are more sensitive to that."}, "notes": ["Charges from +1 to −1 were calculated, in a supercell of 64 atoms whose images lie 11.5 Å apart. There, at one mean-value k-point, away from Γ, VASP relaxed nine defect structures with PBEsol, and then, with r²SCAN, the best at each charge that the defect held. A relaxation stops, often at its first step in the second functional, once it is predicted to gain under 4 meV more in the first or 8 meV in the second, and that gain is counted. One that runs out of steps may have up to 50 meV left. The size correction (after Kumagai and Oba) uses a static permittivity of 17 to 23 by axis. Of two sites it is on the one that is lowest at a charge of +1, by 0.38 eV in PBEsol. Its other charges were started only there, and on another site its levels may differ.", "O₂ is taken as no richer than at 1000 K and 1 bar, and all else is at 0 K.", "Only the nearest neighbours are listed, so longer bonds may be left out.", "The remaining notes are on the crystal's structure and ground state.", "r²SCAN puts Cu's and Ag's filled d levels too high, so such a compound's gap is typically 0.6 to 1.1 eV too narrow, and can close.", "With spin–orbit coupling a gap in r²SCAN is usually too narrow, so it needn't be nearer the real one than the gap without."], "values": {"host_band_gap_eV": 2.3, "stable_charges": [1, 0], "further_charges_may_be_stable": true, "transition_levels": [{"charges": "+1/0", "above_valence_band_eV": 1.68, "below_conduction_band_eV": 0.62}], "formation_energy_with_fermi_level_at_valence_band_top_eV": {"+1": 0.33, "0": 2.01}, "formation_energy_with_fermi_level_in_mid_gap_eV": 1.48, "growth_for_these_energies": {"favours_the_defect": "most", "chemical_potentials_from_elements_at_0_K_eV": {"Zr": -4.69, "La": -4.87}, "in_equilibrium_with": ["the phases into which the crystal would decompose, in its place", "elemental Cu", "solid Cu₇Te₄ from OQMD", "solid La₂O₂S from the Materials Project", "solid La₂O₂Te from the Materials Project", "solid La₃CuO₂S₃ from the Materials Project", "solid La₂Zr₂O₅S₂ from OQMD"]}, "unpaired_electrons": {"+1": 0, "0": 1}, "capture_of_a_carrier": {"charge_before": 0, "captures": "hole", "zero_phonon_line_eV": 1.68, "relaxation_energy_eV": 0.37, "mean_phonon_energy_meV": 51, "huang_rhys_factor": null, "classical_barrier_to_nonradiative_capture_eV": null, "emission_peak_if_radiative_eV": 1.31, "emission_width_at_300_K_eV": 0.37}}, "structure": {"cell": {"a": 4.075, "c": 9.011}, "sites": [["La", "1a", 0, 0, 0], ["La", "1b", 0.5, 0.5, 0.2725], ["Cu", "2c", 0.5, 0, 0.6798], ["O", "2c", 0.5, 0, 0.1371], ["Te", "1a", 0, 0, 0.488], ["S", "1b", 0.5, 0.5, 0.8194]], "relaxed_in": "r²SCAN", "starting_structure": "a calculated one from the Open Quantum Materials Database"}, "ground_state": {"method": "r²SCAN", "program": "our DFT code", "energy_above_hull_meV_per_atom": 25, "magnetic_order": "none"}, "notes_on_the_results": {"notes": ["Aligned by the mean electrostatic potential, HSE06's valence-band top lies 0.49 eV below r²SCAN's, and its conduction-band bottom 0.20 eV above r²SCAN's, whose gap is 1.62 eV with the supercell's settings. These values leave out spin–orbit coupling, which narrows the ground state's gap by 0.13 eV. Unless it is said below, a deep level stays put while those edges move, so its depth changes by that edge's shift.", "The formation energies and levels are from single points in our DFT code with r²SCAN, at the same k-point, on the structures that VASP relaxed: the perfect cell's and the defect's at charges of +1 and 0, and also as the trapped electron distorts it. The elements' energies are our DFT code's too, as the chemical potentials are. The structures, the spins, the orbitals that decide which states count and the relaxation that follows a capture are VASP's. So are r²SCAN's own gap and band edges above.", "At a charge of +1, it has 4 O at 2.06 Å, where La had 4 O at 2.37 Å, and lies 0.4 Å off the site. At a charge of 0, with one unpaired electron and 75% of the atoms' spin on one Zr, it has 4 O at 2.09 Å, where La had 4 O at 2.37 Å, and lies 0.5 Å off the site.", "These energies put the crystal 25 meV per atom above its competing phases of other formulas, which is within the functional's error, so it is taken as level with them, which narrows the chemical potentials' range or fixes them.", "At a charge of 0 the defect can capture a hole from the valence-band top, which frees 1.68 eV. The atoms then move, by 2.2 amu^½ Å in mass-weighted distance, and give 0.37 eV to phonons, so the emission peaks at 1.31 eV. Of that relaxation, 0.15 eV is the correction for the cell's size, mostly for the ions' polarisation beyond it. The motion and its forces are only those within the cell. By the forces that set off that motion, the phonons' mean energy is 51 meV. That makes the band 0.32 eV wide at half its height in the cold, and 0.37 eV at 300 K. The classical barrier to capture and the Huang–Rhys factor are too sensitive to the small forces that were left on the initial structure to be given. Any error in HSE06's gap passes into these energies. Stiff modes rule the phonons' mean energy, so a Huang–Rhys factor made from it would be a lower bound. This isn't the light of a transition within Zr's own d or f shells, which wasn't calculated. In our tests in GaN, this method's emission peaks were 0.15 to 0.9 eV too low.", "Where Zr has a partly filled d or f shell, its levels are less sure, since r²SCAN misplaces such a shell. Much of the conduction-band bottom lies on La, whose 4f levels r²SCAN misplaces, so the defect's levels are less sure than usual. At a charge of −1 the extra electrons spread widely from each of the search's usual starting structures that settled in PBEsol, whose conduction band lies too low. So three distorted starting structures were relaxed again at a k-point where that band lies 0.35 eV higher. None gave a settled structure with those electrons localised in the gap. A DX centre isn't ruled out."]}, "run_times": {"this_property": ["Our DFT code, r²SCAN single point (8 atoms, 64 k-points): 10 s on 4 vCPUs (AMD EPYC).", "Our DFT code, HSE06 single point with band energies (8 atoms, 64 k-points, bands at 1 k-point): 45 s on 16 vCPUs (AMD EPYC).", "Our DFT code, r²SCAN single point with band energies (8 atoms, 128 k-points, bands at 4 k-points): 12 s on 4 vCPUs (AMD EPYC).", "Our DFT code, r²SCAN DFPT Γ-point phonons, permittivity and Born charges with their ground state (8 atoms, 100 k-points, 324-point k-mesh for the density and further k-points of its own for the field's response): 37 s on 16 vCPUs (AMD EPYC).", "pydefect, finite-size charge corrections, 14 runs: 2 to 4 s each on 4 vCPUs, summing to 38 s.", "Our DFT code, r²SCAN single point, 4 runs (64 atoms, 1 k-point): from 31 s (charged cell) to 64 s (spin-polarised) on 4 vCPUs (Intel Xeon), summing to 2.9 min.", "Our DFT code, r²SCAN single point with band energies (8 atoms, 128 k-points, bands at 18 k-points): 13 s on 4 vCPUs (Intel Xeon).", "Its runs, timed or not, include those on the perfect crystal, and any on an element, but not those behind its hull of competing phases."]}}